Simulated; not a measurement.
{"property": "adsorption energy", "adsorbate": "H2O", "adsorbate_name": "water", "adsorbate_formula": "H2O", "surface": "bare wurtzite ZnO(10-10)", "series": ["Adsorption of the hydrides of C, N, O and F on bare wurtzite ZnO(10-10), changing the element", "Adsorption of water and the alcohols, ROH, on bare wurtzite ZnO(10-10), changing the group R", "Adsorption of OHx on bare wurtzite ZnO(10-10), changing the number of H", "Adsorption of oxidants on bare wurtzite ZnO(10-10), changing the oxidant", "Adsorption of H2O on the bare nonpolar faces of hexagonal semiconductors, changing the compound", "Adsorption of H2O on bare oxides, changing the oxide", "Adsorption of H2O on wurtzite ZnO(10-10), changing how the surface is ended"], "definition": "The energy of the slab with one adsorbate, less those of the relaxed clean slab and the free adsorbate, so that a negative one means binding. It has no zero-point, thermal or spin–orbit term.", "method": "Plane-wave PAW DFT, with a dipole correction and Gaussian smearing of 0.01 eV, extrapolated to none. r²SCAN+rVV10 relaxed the slabs at a cutoff of 570 eV with the Γ point. rev-vdW-DF2, RPBE-D3, HSE06-D3 and ωB97M-V are self-consistent single points on those structures, at 510 eV (570 for ωB97M-V). D3 is the dftd3 library's, with zero damping for RPBE and Becke–Johnson damping for HSE06. The free adsorbate is in a box, at Γ. The DFT code's cutoffs are the middle of a smooth edge, and its single points have its search for lower electronic states. The slab's runs have no spin, and that with the adsorbate was tested for a magnetic state.", "slab": "The slab was cut from the bulk crystal, with 4 bilayers, of which the lowest 2 are held. Its back is bare and relaxed. Its cell has 64 Zn and 64 O, and one adsorbate on one side, which is 0.75 per nm².", "search": "The learned potential PET-MAD with D3 proposed poses from 80 starts and 24 further moves. DFT took a few steps in 8 trials, and went on to relax 3. The search was for the whole molecule, and didn't look for its reactions, whose products may lie much lower. Starts were put in contact, so a barrier may lie between the gas and a structure here.", "known_errors": "Against 25 measured energies of small molecules on bare MgO, TiO₂ and ZnO, r²SCAN+rVV10 passed our check. It missed them by 0.12 eV on average (20% of their mean), always binding too strongly, and changes between like cases by 0.08 eV (23%). The other methods' errors in the energies were 9% in rev-vdW-DF2, 17% in RPBE-D3, 24% in HSE06-D3 and 19% in ωB97M-V. In 76 adsorptions of molecules on silicon and, less often, its oxide and nitride, mostly weak ones, the mean differences from our values corrected to CCSD(T) were 8% (0.05 eV) for r²SCAN+rVV10, 10% for rev-vdW-DF2, 12% for ωB97M-V, 15% for RPBE-D3 and 17% for HSE06-D3. In 70 random cases, two searches that were at least as thorough as this one differed by over 0.05 eV in five (by up to 1.2 eV, or about 50%), and in a sixth only one of them found a minimum with the molecule whole. So a lower structure is missed in a few per cent or more. In 25 cases, 1.3 to 2 times the area moved the energy by 0.02 eV on average (1%), and 0.19 at most. In 27 cases on nine crystalline faces, a slab half as thick again moved it by 0.01 eV on average (1%) and 0.08 at most, but on rutile TiO₂(110) the thickness moved it by up to 0.3 eV (12%).", "adsorption_energy_eV": {"r²SCAN+rVV10": -1.28, "rev-vdW-DF2": -1.14, "RPBE-D3": -1.14, "HSE06-D3": -1.19, "ωB97M-V": -1.22}, "agreement": "The 5 functionals agree on the sign. They span 0.14 eV, or 11% of r²SCAN+rVV10's value.", "log10_of_the_desorption_rate_per_s": {"about": "Only an estimate, which takes the binding energy for the barrier. Its prefactor of 1e15 per second is assumed, and could be off by two or three powers of ten. Each 0.1 eV of error in the energy is about another, and r²SCAN+rVV10 mostly binds too strongly, so the true rate is probably higher, and may lie outside the range. A reaction may come first.", "150 °C": {"r²SCAN+rVV10": 0, "range_over_the_functionals": [0, 1]}, "300 °C": {"r²SCAN+rVV10": 4, "range_over_the_functionals": [4, 5]}}, "in_r²SCAN+rVV10": {"geometry": {"about": "A bond here is a distance within 0.4 Å of the sum of two covalent radii, or 0.3 Å with H.", "binding": "Its O is bonded to 1 Zn of the surface. It donates 1 hydrogen bond.", "bonds_to_the_surface": {"adsorbate O (which had bonds to 2 H) to surface Zn (which had bonds to 3 O)": {"ang": [2.03], "bond_index_ICOBI": [0.2]}}, "hydrogen_bonds_ang": [{"adsorbate O–H···O": 1.52}], "height_of_its_lowest_O_over_the_outermost_O_ang": 1.56, "its_most_changed_bonds_free_and_adsorbed_ang": {"O–H": [[0.96, 1.03], [0.96, 0.961]]}, "angles_free_and_adsorbed_deg": {"at its bonded O": [[104.4], [108.2]]}, "largest_move_in_the_slab_but_for_H_ang": {"Zn": 0.35}, "shortest_distance_to_its_periodic_images_ang": 9.48}, "parts_of_the_energy_eV": {"straining_the_slab": 0.26, "straining_the_adsorbate": 0.13, "joining_the_two_in_those_shapes": -1.67}, "rVV10's_term_within_the_whole_eV": -0.11, "bader_charges_e": {"net_on_the_adsorbate's_atoms": 0.02, "at_its_closest_bonds_before_and_after": {"adsorbate O (which had bonds to 2 H)": [-1.14, -1.22], "surface Zn (which had bonds to 3 O)": [1.25, 1.31]}}, "dipole_of_the_free_adsorbate_debye": 1.84, "shift_of_the_vacuum_level_on_adsorption_eV": -0.33, "vibrations": {"about": "Harmonic and unscaled. The slab is fixed but for atoms bonded to the adsorbate (unless 6.5 or more times as heavy as their partner), so some modes are partly the slab's. The zero-point change is with all of it fixed. The adsorbed list has only modes with over 12% of their kinetic energy on the adsorbate. Modes against the surface are rough, and those under 100 cm⁻¹ aren't listed.", "free_per_cm": [3914, 3808, 1639], "adsorbed_per_cm": [3838, 2528, 1627, 1054, 678, 398, 361, 245, 242, 134, 105], "change_of_zero_point_energy_on_adsorption_eV": 0.09}, "structure": {"about": "In Å, from the slab's nearest atom, with z along the outward normal.", "cell_ang": [[12.903, 0.0, 0.0], [0.0, 10.392, 0.0], [0.0, 0.0, 26.0]], "adsorbate": ["O -0.09 1.99 1.54", "H -0.02 1.07 1.09", "H 0.58 2.03 2.23"], "nearest_atoms_of_the_slab": ["O 0.00 0.00 0.00", "Zn 0.00 3.28 -0.03", "Zn -1.64 0.61 -0.89", "Zn 1.63 0.61 -0.90", "O -1.59 2.56 -0.98", "O 1.60 2.56 -0.98", "Zn 0.00 -1.83 -0.35", "O 0.00 5.15 0.00", "O -3.21 -0.04 -0.03", "O 3.20 -0.02 -0.01"]}}, "orbital_levels_from_the_vacuum_eV": {"about": "A thin slab's edges differ from a thick crystal's, and may be those of either face. An empty level within 1.2 eV of the vacuum is left out.", "r²SCAN+rVV10": {"clean_slab_over_the_whole_zone": {"highest_filled": -5.9, "lowest_empty": -4.64}, "free_adsorbate": {"highest_filled": -7.59}, "with_the_adsorbate_on_the_mesh": {"highest_filled": -5.58, "lowest_empty": -4.3, "shares_of_those_on_the_adsorbate": [0.0, 0.01]}}, "HSE06": {"clean_slab_over_the_whole_zone": {"highest_filled": -6.7, "lowest_empty": -4.16}, "free_adsorbate": {"highest_filled": -8.68}, "with_the_adsorbate_on_the_mesh": {"highest_filled": -6.39, "lowest_empty": -3.83, "shares_of_those_on_the_adsorbate": [0.0, 0.01]}}}, "runs_below": "They are those on the slab with its adsorbate, and any that ran out of memory. The references' had like inputs, and are left out with their warnings. The first steps were stopped after six on purpose, which the DFT code can call a failure.", "run_times": ["search for poses with the learned potential PET-MAD-S 1.6.0 and D3 (131 atoms): 1,187 s on 16 vCPUs (AMD EPYC).", "r²SCAN+rVV10 first steps from several poses in the DFT code, 2 runs (131 atoms): 359 to 609 s each on 8 vCPUs (AMD EPYC, Intel Xeon).", "r²SCAN+rVV10 relaxation, 2 runs (131 atoms): 88 to 133 s each on 8 vCPUs (AMD EPYC).", "r²SCAN+rVV10 forces at displaced structures, for vibrations, in the DFT code (131 atoms): 826 s on 8 vCPUs (AMD EPYC).", "r²SCAN+rVV10 single point (131 atoms): 265 s on 8 vCPUs (AMD EPYC).", "rev-vdW-DF2 and RPBE single points (131 atoms): 52 s on 8 vCPUs (AMD EPYC).", "HSE06 single point (131 atoms): 12 s on one H200.", "ωB97M-V single point (131 atoms): 18 s on one H200."]}